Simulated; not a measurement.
{"formula": "Pd7InSn2", "space_group": "I4/mmm", "property": "plasma frequency and Fermi velocity", "method": {"name": "r²SCAN", "program": "The DFT code and BoltzTraP2 26.3.1", "known_error": "In our tests on 28 metals, its plasma frequencies missed the measured ones by 13% in the median and were mostly too high, most of all in the magnets Fe and FeSn, at 1.7 and 2.6 times the measured."}, "notes": ["BoltzTraP2 interpolated the bands from 741 irreducible k-points. The sums over the Fermi surface are at 300 K, without spin–orbit coupling. The plasma frequency is Drude's, unscreened. All electrons are taken to have one mean free path λ, which isn't calculated. Correlations that make electrons heavier are left out."], "structure": {"cell": {"a": 4.076, "c": 21.517}, "sites": [["Pd", "2a", 0, 0, 0], ["Pd", "4d", 0, 0.5, 0.25], ["Pd", "8g", 0, 0.5, 0.0904], ["In", "2b", 0, 0, 0.5], ["Sn", "4e", 0, 0, 0.1696]], "relaxed_in": "r²SCAN", "starting_structure": "a calculated one from the Alexandria database"}, "values": {"plasma_frequency_eV": 5.36, "rms_fermi_velocity_1e5_m_per_s": 7.79, "resistivity_times_mean_free_path_1e-16_ohm_m2": 14.0, "lowest_plasma_frequency_eV": 4.93, "highest_plasma_frequency_eV": 6.13, "resistivity_times_mean_free_path_along_best_axis_1e-16_ohm_m2": 10.9, "resistivity_times_mean_free_path_along_worst_axis_1e-16_ohm_m2": 16.3}, "ground_state": {"method": "r²SCAN", "program": "dft", "energy_above_hull_meV_per_atom": 72, "magnetic_order": "none"}, "notes_on_the_results": {"notes": ["The plasma frequency is 4.93 eV in the ab plane and 6.13 along c, with a root mean square of 5.36. On their own k-mesh, these sums have 0.32 states per eV and atom at the Fermi level.", "The resistivity times λ is 16.3 × 10⁻¹⁶ Ω m² in the ab plane and 10.9 along c, with a harmonic mean of 14.0."]}, "run_times": {"this_property": ["r²SCAN single point with band energies (10 atoms, 256 k-points, bands at 60 k-points): 26 s on 4 vCPUs (Intel Xeon).", "r²SCAN single point with band energies, 6 runs (10 atoms, 256 k-points): from 8 s (bands at 119 k-points) to 20 s (bands at 741 k-points) on 16 vCPUs (AMD EPYC), summing to 82 s.", "BoltzTraP2, band interpolation and Boltzmann transport, 4 runs (10 atoms, 7 bands): from 11 s (60 irreducible k-points) to 18 s (741 irreducible k-points) on 4 vCPUs (AMD EPYC), summing to 55 s.", "Together these used 27 vCPU-minutes."]}}